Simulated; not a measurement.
{"formula": "Na2CaPaS4", "space_group": "P2/m", "property": "electric field gradients and quadrupole couplings", "method": {"name": "r²SCAN", "program": "dft", "known_error": "In our tests on 74 crystals, none a known magnet or with a U, 83 quadrupole couplings lay typically 10% from the measured ones, but small ones can be far off, and in four salts with nearly degenerate d orbitals Fe's Mössbauer splittings were mostly 1.6 to 3 times too large."}, "notes": ["The gradients are for atoms at rest. Vzz is the tensor's principal value of largest size. A coupling is the size of eQVzz/h, for the isotope's tabulated quadrupole moment Q (Stone, IAEA, INDC(NDS)-0833, 2021). A site's number counts its element's sites in the structure's order.", "Spin–orbit coupling is left out, which can move the gradients at and beside Pa. In our tests it moved some heavy elements' by next to nothing, and Bi's in Bi₂Se₃ by over half.", "The gradients are those of the magnetic state, whose order, uneven filling of the orbitals or slight distortion can give a site a gradient or an asymmetry that the structure's symmetry forbids. Where it makes a site's atoms differ, the largest is given. An NQR line leaves out the hyperfine field of that order, which would split it.", "The remaining notes are on the crystal's structure and ground state.", "Few compounds of Pa have been made, so a missing competing phase is likelier than usual.", "A partly filled 5f shell has several states in r²SCAN, and a calculation can end in one that is up to 0.1 eV per atom above the lowest, with another gap and another ranking of the magnetic orders.", "r²SCAN puts the filled 5f levels of protactinium too high and the empty ones too low, so the real gap may be much wider than r²SCAN's.", "With spin–orbit coupling a gap in r²SCAN is usually too narrow, so it needn't be nearer the real one than the gap without.", "r²SCAN can choose the wrong magnetic order, or give one to a crystal that really has none."], "caution": "Some of these results are doubtful; see the notes after them.", "values": {"sites": {"Na1": {"Vzz_1e21_V_per_m2": -0.175, "asymmetry": 0.72, "Vzz_axis": "towards a neighbouring S", "isotope": "23Na", "quadrupole_coupling_size_MHz": 0.439, "highest_NQR_line_MHz": 0.238}, "Na2": {"Vzz_1e21_V_per_m2": 0.173, "asymmetry": 0.96, "Vzz_axis": "at 44° to its shortest bond (to S)", "isotope": "23Na", "quadrupole_coupling_size_MHz": 0.434, "highest_NQR_line_MHz": 0.248}, "Ca": {"Vzz_1e21_V_per_m2": 1.04, "asymmetry": 0.07, "isotope": "43Ca", "quadrupole_coupling_size_MHz": 1.03, "highest_NQR_line_MHz": 0.221}, "Pa": {"Vzz_1e21_V_per_m2": null}, "S1": {"Vzz_1e21_V_per_m2": -0.5, "asymmetry": 0.65, "isotope": "33S", "quadrupole_coupling_size_MHz": 0.842, "highest_NQR_line_MHz": 0.45}, "S2": {"Vzz_1e21_V_per_m2": -1.0, "asymmetry": 0.19, "isotope": "33S", "quadrupole_coupling_size_MHz": 1.67, "highest_NQR_line_MHz": 0.842}}}, "structure": {"cell": {"a": 6.994, "b": 4.085, "c": 6.992, "beta": 109.18}, "sites": [["Na", "1a", 0, 0, 0], ["Na", "1e", 0.5, 0.5, 0], ["Ca", "1f", 0, 0.5, 0.5], ["Pa", "1g", 0.5, 0, 0.5], ["S", "2m", 0.2546, 0, 0.7292], ["S", "2n", 0.265, 0.5, 0.2684]], "relaxed_in": "r²SCAN", "starting_structure": "a calculated one from the Alexandria database"}, "ground_state": {"method": "r²SCAN", "program": "dft", "energy_above_hull_meV_per_atom": 13, "magnetic_order": "antiferromagnetic"}, "notes_on_the_results": {"notes": ["In 10²¹ V/m², Vzz comes out as −17.3 (asymmetry 0.96) at Pa. That isn't given as a value, since the f shell may be partly filled, and this calculation can't be relied on for which of its orbitals are filled.", "Where the asymmetry is near 1, Vzz's sign and axis say little.", "The remaining notes are on the crystal's structure and ground state.", "The ground state's moments on protactinium are the spins alone, without the orbital moments that spin–orbit coupling brings. The real moments on protactinium, and their order, may be quite different, or they may vanish."]}, "run_times": {"this_property": ["r²SCAN single point with electric field gradients (16 atoms, 120 k-points, spin-polarised): 33 s on 16 vCPUs (Intel Xeon)."]}}